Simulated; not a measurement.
{"formula": "Zr3NiIr2GaAl2", "space_group": "Amm2", "property": "surface energy and work function", "of": {"face": "(0 1 1)", "terminations": ["Ga, with ZrNiAl at 1.54 Å beneath it as cut", "Ir, with Zr at 0.41 Å beneath it as cut"]}, "method": {"name": "r²SCAN on a slab", "program": "dft", "known_error": "In our r²SCAN tests, work functions were 0.2 eV too low on average and up to 0.7 (37 faces of 16 crystals), and five elements' mean surface energies within 21% of measurement; compounds' are untested."}, "notes": ["The slab has no spin, so any moment that Ni would take up at the face is left out.", "The surface stress is rough: in our test on one face of a metal, it went from 0.8 to 1.9 N/m with the mesh and the thickness.", "The cut breaks 16.3 Zr–Ga (3.00 to 3.02 Å), 8.2 Ir–Ga (2.74 Å), 8.2 Zr–Al (3.05 Å), 8.2 Zr–Ir (2.78 Å), 4.1 Ir–Al (2.71 Å) and 4.1 Zr–Ni (2.84 Å) bonds per nm², for the two new faces together.", "The slab's two sides differ, so its energy and stress are their means, and any pair of numbers is in the order of the terminations.", "The slab is bare and stoichiometric. A learned potential (PET-OMat) chose its cut and starting positions, from which r²SCAN relaxed it, with its middle held. A reconstruction may have been missed, and no other thickness was tried.", "The values leave out spin–orbit coupling."], "structure": {"cell": {"a": 3.458, "b": 12.253, "c": 7.122}, "sites": [["Zr", "2a", 0, 0, 0], ["Zr", "4d", 0, 0.2002, 0.3921], ["Ni", "2a", 0, 0, 0.5944], ["Ir", "4e", 0.5, 0.1685, 0.0907], ["Ga", "2b", 0.5, 0, 0.3445], ["Al", "4e", 0.5, 0.1231, 0.7193]], "relaxed_in": "r²SCAN", "starting_structure": "a calculated one from the Open Quantum Materials Database", "slab": {"atoms": 27, "thickness_A": 18.5, "surface_cell": {"a": 3.46, "b": 7.09, "gamma": 90.0}}}, "values": {"mean_surface_energy_J_per_m2": 2.1, "work_function_eV": [4.32, 4.05], "mean_tensile_surface_stress_averaged_over_directions_N_per_m": 0.3, "outer_atoms_move_out_from_slab_middle_A": [{"Ga": -0.31}, {"Ir": -0.18}]}, "ground_state": {"method": "r²SCAN", "program": "dft", "energy_above_hull_meV_per_atom": 19, "magnetic_order": "none"}, "notes_on_the_results": {"notes": ["Another cut of this face gives 2.1 J/m², as the mean of its two sides."]}, "run_times": {"this_property": ["The learned potential PET-OMat, first guess at the structure, which DFT may not use (9 atoms): 7 s on 4 vCPUs (Intel Xeon).", "The learned potential PET-OMat, screening and relaxations of candidate slabs, 3 runs (at most 112 atoms): from 40 s (1 face) to 5.3 min (12 faces) on 16 vCPUs, summing to 6.7 min.", "r²SCAN relaxation in a fixed cell, 5 runs (cell with vacuum): from 73 s (54 atoms, 33 k-points, 6 steps) to 3.0 min (45 atoms, 25 k-points, 7 steps) on 16 vCPUs, summing to 9.4 min.", "r²SCAN single point, 10 runs: from 38 s (9 atoms, 1,408 k-points) to 2.5 min (54 atoms, 64 k-points, cell with vacuum) on 16 vCPUs, summing to 13 min.", "Together these used 7.8 vCPU-hours.", "These runs were for 5 cuts of its faces together."]}}